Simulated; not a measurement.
{"formula": "CuCrTeO6", "space_group": "P4_2nm", "property": "piezoelectric response", "method": {"name": "PBEsol+U (U = 2.8 eV on Cr and 7 eV on Cu), from the Berry phases and stresses of strained cells, the Born charges and the vibrations at Γ, at 0 K", "program": "dft", "known_error": "In our tests of r²SCAN on three crystals like wurtzite, d₃₃ was 2 to 20% from the measured one, and a soft crystal's coefficients, or those whose electrons' and atoms' parts largely cancel, can be much further off; none of those tests was on a magnet or was in PBEsol+U."}, "notes": ["HSE06, or a U, can also open a gap in a crystal that is really a metal, and an insulator's response then doesn't apply to it.", "The remaining notes are on the crystal's structure and ground state.", "r²SCAN binds monovalent Cu in oxides too weakly against divalent Cu and the metal, by about 0.1 eV for each Cu atom in our test against measurement. So it makes Cu₂O unstable against CuO and Cu, though the real one is stable.", "Without a U, r²SCAN can turn an insulating oxide or halide with moments into a metal.", "r²SCAN can give a metal moments that are too large, or that the real one lacks, and can choose the wrong order."], "caution": "Some of these results are doubtful; see the notes after them.", "structure": {"cell": {"a": 4.536, "c": 9.013}, "sites": [["Cu", "2a", 0, 0, 0], ["Cr", "2a", 0, 0, 0.3315], ["Te", "2a", 0, 0, 0.6659], ["O", "4c", 0.191, 0.191, 0.5003], ["O", "4c", 0.1978, 0.1978, 0.827], ["O", "4c", 0.199, 0.199, 0.1691]], "relaxed_in": "r²SCAN", "starting_structure": "a calculated one from the Alexandria database"}, "values": {"largest_longitudinal_e_C_per_m2": null, "largest_longitudinal_d_pC_per_N": null, "largest_shear_d_pC_per_N": null, "size_of_hydrostatic_d_pC_per_N": null, "largest_longitudinal_g_mV_m_per_N": null, "largest_thickness_coupling_k2_percent": null, "largest_shear_thickness_coupling_k2_percent": null, "largest_clamped_film_e31f_C_per_m2": null, "largest_harvesting_figure_GPa": null, "e_C_per_m2": null, "d_pC_per_N": null}, "ground_state": {"method": "r²SCAN", "program": "dft", "energy_above_hull_meV_per_atom": 20, "magnetic_order": "ferrimagnetic"}, "notes_on_the_results": {"notes": ["For one entry of the Born tensor of the site Cr, PBEsol+U, on its own structure, gives 5.40 e and HSE06 gives 2.75 e. So large a difference is rare in our runs, and either calculation's Born charges may be far off, as may any figure that rests on them.", "No reliable coefficients were found. In r²SCAN the gap is under 0.3 eV, so the crystal was relaxed again in PBEsol+U, with a U of 2.8 eV on Cr and 7 eV on Cu. These results are for that crystal, and the structure that is given is the one from which it began. The new cell is 0.7% larger, and its gap on the k-mesh is 0.33 eV. A vibration at Γ is imaginary, at 66i cm⁻¹, so in PBEsol+U the crystal would distort, unless zero-point motion or heat holds it. The response to a strain is given only at a minimum. That vibration's kinetic energy is 67% O and 24% Te. Moving the atoms along the vibration at 66i cm⁻¹ would lower the space group to Cm or Pc, or further, depending on how its components are combined.", "The crystal has no gap in r²SCAN, and a separate run found one of 0.92 eV in HSE06. That gap is without spin–orbit coupling, which could narrow or close it."]}, "run_times": {"this_property": ["r²SCAN+U single point, 4 runs (18 atoms, spin-polarised): from 12 s (32 k-points, light settings) to 20 s (75 k-points) on 4 vCPUs (Intel Xeon), summing to 64 s.", "r²SCAN+U single point (18 atoms, 486 k-points, spin-polarised): 20 s on 16 vCPUs (AMD EPYC).", "r²SCAN+U search for the lowest filling of the orbitals, 2 runs (18 atoms, 18 k-points, spin-polarised, light settings): 17 to 22 s each on 4 vCPUs (Intel Xeon).", "r²SCAN+U relaxation (18 atoms, 192 k-points, spin-polarised, 6 steps): 40 s on 16 vCPUs (Intel Xeon).", "PBEsol+U single point, 12 runs (18 atoms, spin-polarised): from 8 s (32 k-points, light settings) to 51 s (256 k-points) on 4 vCPUs, summing to 4.5 min.", "PBEsol+U search for the lowest filling of the orbitals, 2 runs (18 atoms, spin-polarised, light settings): 10 s (16 k-points) and 1.7 min (18 k-points) on 4 vCPUs.", "PBEsol+U relaxation (18 atoms, 192 k-points, spin-polarised, 7 steps): 25 s on 16 vCPUs (Intel Xeon).", "PBEsol+U single point with band energies (18 atoms, 192 k-points, bands at 74 k-points, spin-polarised): 11 s on 16 vCPUs (AMD EPYC).", "PBEsol+U single point with band energies (18 atoms, 192 k-points, bands at 13 k-points, spin-polarised): 39 s on 4 vCPUs (Intel Xeon).", "PBEsol+U DFPT Γ-point phonons, permittivity and Born charges with their ground state (18 atoms, 192 k-points, further k-points of its own for the field's response, spin-polarised): 3.6 min on 16 vCPUs (AMD EPYC).", "Together these used 2.0 vCPU-hours."]}}